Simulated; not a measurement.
{"formula": "AuBO3", "space_group": "P2_1/c", "property": "orbital make-up of the electronic states", "method": {"name": "r²SCAN+rVV10, with Löwdin's projections of the states", "program": "our DFT code", "known_error": "In our tests on 61 crystals, our DFT code and VASP agreed within 0.05 eV on a centre and 1 point on a share nine times in ten, but another choice of orbitals often changes a share by 10 to 60% of itself, and typically moves a centre by 0.1 eV, or by 0.3 for an early metal's d and 0.7 for a metal's p."}, "notes": ["Our DFT code projects the states on free atoms' orbitals, made orthogonal by Löwdin's method, and our own script averages over energy, so counts and shares are approximate.", "A shell's centre is the mean energy of the middle 80% of its filled states, over all its element's atoms, and its marks are the means around their 10% and 90% points. Its count includes its share of the bonds, so a formally empty shell has one too.", "What a shell has below the lowest energy that is counted, as in the 2s bands of N, O and F, is left out, so its count can be short.", "Energies are from the valence-band top, and states are counted down to −12 eV. A shell may have gaps between its marks, so its centre is a mean and needn't be a level. Weight in a distant band can pull a mark far out, and the centre too.", "The shares of the highest filled and the lowest empty state are means over any states that are degenerate with them. Those within 0.3 eV can differ, since a flatter band nearby can outweigh that state.", "The rest of the states lies in shells that aren't named, such as most elements' outer s, or in no orbital, as between the atoms. Most metals' empty p shells aren't projected on, so their neighbours' counts and shares take in part of that weight.", "These states are calculated without spin–orbit coupling, which would split Au 5d.", "The remaining notes are on the crystal's structure and ground state.", "In our tests on compounds of Rh, Ir, Pd, Pt or Au with oxygen or a halogen, the gap in r²SCAN+rVV10 was typically 30 to 50% narrower than HSE06's, which may itself be too wide."], "values": {"filled_shells": {"Au 5d": {"electrons_per_atom": 8.8, "centre_eV": -3.46, "lower_mark_eV": -7.0, "upper_mark_eV": -1.0}, "B 2p": {"electrons_per_atom": 1.0, "centre_eV": -4.84, "lower_mark_eV": -7.6, "upper_mark_eV": -1.7}, "O 2p": {"electrons_per_atom": 4.9, "centre_eV": -3.61, "lower_mark_eV": -7.4, "upper_mark_eV": -0.6}}, "shares_within_0.3_eV_of_the_valence_band_top_percent": {"O 2p": 75, "Au 5d": 22, "B 2p": 1, "the rest": 2}, "shares_within_0.3_eV_of_the_conduction_band_bottom_percent": {"Au 5d": 47, "O 2p": 36, "B 2p": 2, "the rest": 15}, "shares_of_the_highest_filled_state_percent": {"O 2p": 80, "Au 5d": 18, "B 2p": 1, "the rest": 1}, "shares_of_the_lowest_empty_state_percent": {"Au 5d": 48, "O 2p": 33, "B 2p": 2, "the rest": 16}}, "structure": {"cell": {"a": 7.875, "b": 4.627, "c": 6.95, "beta": 113.85}, "sites": [["Au", "4e", 0.2476, 0.2491, 0.4046], ["B", "4e", 0.2458, 0.7268, 0.1534], ["O", "4e", 0.134, 0.5941, 0.2318], ["O", "4e", 0.2396, 0.0339, 0.1502], ["O", "4e", 0.3599, 0.5978, 0.0774]], "relaxed_in": "r²SCAN+rVV10", "starting_structure": "a calculated one from the Open Quantum Materials Database"}, "ground_state": {"method": "r²SCAN+rVV10", "program": "our DFT code", "energy_above_hull_meV_per_atom": 87, "magnetic_order": "none"}, "run_times": {"this_property": ["Our DFT code, r²SCAN+rVV10 single point with density of states (20 atoms, 96 k-points, 864-point k-mesh for the density of states): 36 s on 16 vCPUs (AMD EPYC)."]}}